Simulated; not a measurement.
{"formula": "Th5Fe19P12", "space_group": "C2/m", "property": "Bader charges", "method": {"name": "r²SCAN, with Bader's analysis of the density", "program": "our DFT code", "known_error": "In our tests on over 100 crystals, our DFT code's and VASP's mean charges of an element differed by 0.01 e in the median, and by about 0.3 e at most, in perchlorates, where our DFT code's match a calculation with all the electrons."}, "notes": ["Sites are numbered by element in the order of the structure's list, and are given only where an element's atoms differ by 0.05 e or more.", "A Bader charge is not an oxidation state: in a salt it's usually smaller, and in an alloy it also counts how the atoms share the space.", "Our own script averages the atoms' charges, and gives any maximum of the density on a bond between two like atoms of a non-metal or metalloid to those atoms.", "Electrons between the atoms, as in an electride, count as an atom's unless the density has a maximum there.", "The values leave out spin–orbit coupling.", "The remaining notes are on the crystal's structure and ground state.", "r²SCAN puts the magnetic metals Cr, Fe and Co too low in energy beside many of their compounds, so one that has been made can seem unstable, most of all where that element is among its competing phases.", "In square sheets of Fe in tetrahedra, r²SCAN gives moments that are too large, and often a gap. Real crystals with such sheets are mostly metals, with smaller moments or, as in FeSe and LiFeAs, no magnetic order.", "r²SCAN can give a metal moments that are too large, or that the real one lacks, and can choose the wrong order."], "values": {"mean_charges_e": {"Th": 1.77, "Fe": 0.31, "P": -1.23}, "charges_of_unlike_sites_e": {"Fe1": 0.24, "Fe2": 0.25, "Fe3": 0.25, "Fe4": 0.34, "Fe5": 0.57, "Fe6": 0.14, "Fe7": 0.34, "Fe8": 0.37, "Fe9": 0.33, "Fe10": 0.24, "P1": -1.28, "P2": -1.11, "P3": -1.13, "P4": -1.25, "P5": -1.2, "P6": -1.4}, "mean_basin_volumes_Å3": {"Th": 19.8, "Fe": 11.4, "P": 16.8}}, "structure": {"cell": {"a": 29.241, "b": 3.808, "c": 9.555, "beta": 103.63}, "sites": [["Th", "2a", 0, 0, 0], ["Th", "4i", 0.0796, 0, 0.6961], ["Th", "4i", 0.3201, 0, 0.7204], ["Fe", "2d", 0, 0.5, 0.5], ["Fe", "4i", 0.0258, 0, 0.3613], ["Fe", "4i", 0.1176, 0, 0.4064], ["Fe", "4i", 0.1578, 0, 0.9974], ["Fe", "4i", 0.2021, 0, 0.7671], ["Fe", "4i", 0.2585, 0, 0.4045], ["Fe", "4i", 0.2795, 0, 0.9941], ["Fe", "4i", 0.3429, 0, 0.4044], ["Fe", "4i", 0.4093, 0, 0.0178], ["Fe", "4i", 0.4326, 0, 0.7825], ["P", "4i", 0.1028, 0, 0.1463], ["P", "4i", 0.1991, 0, 0.5237], ["P", "4i", 0.2363, 0, 0.1617], ["P", "4i", 0.3489, 0, 0.1578], ["P", "4i", 0.4218, 0, 0.5395], ["P", "4i", 0.4848, 0, 0.2189]], "relaxed_in": "r²SCAN", "starting_structure": "a calculated one from the Materials Project"}, "ground_state": {"method": "r²SCAN", "program": "our DFT code", "energy_above_hull_meV_per_atom": 56, "magnetic_order": "antiferromagnetic"}, "run_times": {"this_property": ["Our DFT code, r²SCAN single point with Bader charges (72 atoms, 160 k-points, spin-polarised): 20 min on 32 vCPUs (Intel Xeon)."]}}